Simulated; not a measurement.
{"material": "Ca on CdTe(110)", "family": "semiconductors under one contact", "design": {"semiconductor": "CdTe", "face": "(110)", "contact": "Ca"}, "name": "Ca on CdTe(110)", "semiconductor": "CdTe", "semiconductor_face": "(110)", "contact": "Ca", "contact_structure": "fcc", "contact_space_group": "Fm-3m", "spin": "none, so any magnetic order is left out", "terminating_element": null, "segregated_element": null, "method": "Periodic cells of alternating semiconductor and contact, each with two interfaces and its own orientation of the contact, which takes the strain. The learned potential PET-MAD chose each cell's endings and arrangement. Our DFT code then relaxed all but the semiconductor's middle in r²SCAN (PAW, 480 eV). A barrier joins r²SCAN's Fermi level to the bulk's HSE06 band edges through the electrostatic potential in that middle, with spin–orbit coupling in the valence edge. It and the interface energy are means of the cell's two interfaces. The interface energy is against the bulk semiconductor and the strained contact, whose strain energy is the learned potential's, at the chemical potentials given, and against the pure element for any added atoms. A relaxation has settled once its forces are under 0.12 eV/Å and the next step promises under 0.03 eV, or once they are under 0.35 eV/Å and two steps have gained under 0.03 eV.", "check_against_measurements": {"summary": "The calculated electron barriers were compared with 84 published values, for cleanly laid metals and a few silicides on 16 semiconductors, and their difference between two semiconductors under one contact was 0.42 eV off (root mean square), or 0.38 eV without two partly finished cases. Diamond, SiC, GaN and ZnO were then set aside, as their barriers had been 0.6 to 1.2 eV off in separate checks of changing the contact, and on the other eleven it was 0.30 eV off, against 0.58 eV for predicting none, with barriers that were 0.16 eV too low on average, and nearly 0.4 eV on ZnS, ZnTe and CdTe. The difference between two contacts on one III–V crystal was worse than predicting none, and so was that between two nitrides or other such compounds on Si or Ge. On Ge, counting a later comparison, six of the seven contacts that were calculated under 0.35 eV measure 0.49 to 0.60. The ordered alloys, InAs, GaSb, AlSb, AlP, BP, BAs, BeTe, CdSe, the polar faces of CdS, compound contacts on any of these but Si and Ge, hole barriers, interface energies and the effect of changing the face are unchecked.", "properties": {"electron barrier": {"bar": "missed, with an error in a change of 0.42 eV, against a bar of 0.40 and 1.50 for predicting no change, once two partly finished cases are counted", "least_change_taken_as_resolved": "0.45 eV"}}, "failed": {"a barrier's change between two contacts on one III–V crystal": "an error in a change of 0.22 eV, against a bar of 0.40 and 0.17 for predicting no change", "a barrier's change between two nitrides or other such compounds on Si or Ge": "an error in a change of 0.36 eV, against a bar of 0.40 and 0.26 for predicting no change"}}, "notes": ["every interface is clean and at 0 K; the search lets the outer 3 to 4 Å of each crystal mix, which for a reactive metal can take up most or all of the contact, as that may be only 11 Å thick", "the search is short and can miss the lowest arrangement, and the barriers have no image lowering or band bending", "the k-mesh is shifted to leave out the zone's centre, so states at a band's very edge aren't sampled; a negative barrier means that the Fermi level lies in the band, and its size is rough", "VASP supplied the band edges' small steps from the k-mesh to the true extrema, and the spin–orbit shift"], "caution": "Some of these results are doubtful; see the notes after them.", "electron_barrier_eV": 0.18, "hole_barrier_eV": 1.07, "hse06_band_gap_eV": 1.24, "interface_energy_J_per_m2": -4.04, "values_are": "means over the cells", "cells_without_a_result": 0, "barrier_standard_error_eV": 0.14, "barrier_standard_error_is": "from the 0.14 eV by which such a contact's cells usually scatter", "chemical_potentials_against_the_elements_eV": {"Cd": -0.57, "Te": -0.57, "Ca": 0.0}, "cells": [{"contact_face": "(110)", "contact_strains_percent": [-3.8, -3.8], "area_angstrom2": 60.9, "formula": "Ca22Cd23Te29", "electron_barrier_eV": 0.18, "hole_barrier_eV": 1.07, "interface_energy_J_per_m2": -4.04, "k_mesh": [4, 4, 1], "largest_force_eV_per_angstrom": 0.098, "relaxation_settled": true, "thickest_mixed_layer_angstrom": 9.6, "contact_atoms": 22, "contact_atoms_over_3.6_angstrom_from_the_semiconductors": 0, "structure_from_the_learned_potential": {"lattice_angstrom": [[0.0, 6.561, 0.0], [-9.278, 0.0, 0.0], [-2.517, -1.712, 41.52]], "species": ["Cd", "Te", "Te", "Ca", "Ca", "Cd", "Te", "Ca", "Cd", "Te", "Ca", "Ca", "Ca", "Te", "Cd", "Cd", "Te", "Te", "Ca", "Te", "Te", "Cd", "Cd", "Te", "Te", "Cd", "Cd", "Te", "Te", "Cd", "Cd", "Te", "Te", "Cd", "Cd", "Te", "Te", "Cd", "Cd", "Te", "Te", "Cd", "Cd", "Te", "Te", "Cd", "Cd", "Cd", "Te", "Te", "Cd", "Ca", "Ca", "Te", "Ca", "Te", "Te", "Ca", "Ca", "Ca", "Te", "Cd", "Te", "Cd", "Te", "Ca", "Ca", "Ca", "Ca", "Ca", "Ca", "Ca", "Ca", "Ca"], "cartesian_positions_angstrom": [[-4.015, 2.34, -18.678], [-7.497, 6.453, -18.121], [-2.296, 6.244, -16.072], [-2.043, 3.073, -16.231], [-5.217, 0.956, -16.084], [-5.056, 4.058, -15.784], [-8.468, 2.92, -14.97], [-8.621, 6.189, -14.984], [-3.713, 2.596, -13.537], [-6.015, 0.327, -13.271], [-3.184, 5.77, -13.021], [-6.6, 3.877, -12.472], [-0.819, 2.351, -12.01], [-0.255, 5.514, -11.955], [-3.934, 3.603, -10.794], [-4.464, 6.236, -9.73], [-6.762, 2.117, -9.756], [-2.306, 1.746, -9.275], [-8.967, 0.093, -9.131], [-4.686, 5.042, -7.031], [0.024, 4.776, -6.847], [-2.431, 3.356, -6.855], [-6.856, 3.209, -7.023], [-2.32, 1.64, -4.639], [-6.959, 1.64, -4.639], [0.0, 0.0, -4.639], [-4.639, 0.0, -4.639], [0.0, 4.92, -2.32], [-4.639, 4.92, -2.32], [-6.959, 3.28, -2.32], [-2.32, 3.28, -2.32], [-6.959, 1.64, 0.0], [-2.32, 1.64, 0.0], [-4.639, 0.0, 0.0], [0.0, 0.0, 0.0], [-4.639, 4.92, 2.32], [0.0, 4.92, 2.32], [-2.32, 3.28, 2.32], [-6.959, 3.28, 2.32], [-2.32, 1.64, 4.639], [-6.959, 1.64, 4.639], [0.0, 0.0, 4.639], [-4.639, 0.0, 4.639], [-0.075, 4.86, 6.926], [-4.663, 4.956, 6.955], [-6.942, 3.315, 6.929], [-2.447, 3.198, 6.978], [-9.078, 0.053, 9.03], [-2.296, 1.619, 9.438], [-7.028, 1.985, 9.437], [-3.742, 5.307, 9.7], [-4.685, 2.656, 11.286], [-0.041, 2.588, 11.459], [-8.989, 5.684, 11.764], [-2.543, 6.028, 12.499], [-5.471, 6.185, 12.919], [-2.508, 2.806, 13.602], [-7.986, 6.021, 14.688], [-4.609, 4.477, 15.312], [-4.573, 1.189, 15.365], [-7.271, 2.813, 14.908], [-1.846, 5.995, 15.709], [-6.238, 6.226, 17.576], [-0.124, 5.449, 17.78], [-3.587, 2.813, 17.965], [-6.889, 3.154, 18.155], [-3.184, 6.012, 18.543], [-0.846, 2.512, 16.284], [-8.101, 6.721, 20.258], [-4.416, 1.905, 20.904], [-0.998, 3.42, 20.141], [-7.148, 3.697, 22.551], [-3.721, 5.256, 22.593], [-0.83, 1.478, 23.482]]}, "structure_relaxed_in_r2scan": {"lattice_angstrom": [[0.0, 6.561, 0.0], [-9.278, 0.0, 0.0], [-2.518, -1.611, 41.56]], "species": ["Cd", "Te", "Te", "Ca", "Ca", "Cd", "Te", "Ca", "Cd", "Te", "Ca", "Ca", "Ca", "Te", "Cd", "Cd", "Te", "Te", "Ca", "Te", "Te", "Cd", "Cd", "Te", "Te", "Cd", "Cd", "Te", "Te", "Cd", "Cd", "Te", "Te", "Cd", "Cd", "Te", "Te", "Cd", "Cd", "Te", "Te", "Cd", "Cd", "Te", "Te", "Cd", "Cd", "Cd", "Te", "Te", "Cd", "Ca", "Ca", "Te", "Ca", "Te", "Te", "Ca", "Ca", "Ca", "Te", "Cd", "Te", "Cd", "Te", "Ca", "Ca", "Ca", "Ca", "Ca", "Ca", "Ca", "Ca", "Ca"], "cartesian_positions_angstrom": [[-3.954, 2.252, -18.778], [-7.485, 6.455, -17.997], [-2.265, 6.127, -16.141], [-2.04, 2.964, -16.214], [-5.135, 0.951, -16.122], [-5.078, 4.076, -15.778], [-8.46, 2.956, -14.976], [-8.605, 6.225, -14.986], [-3.788, 2.546, -13.561], [-6.004, 0.392, -13.3], [-3.227, 5.679, -13.052], [-6.655, 3.948, -12.469], [-0.904, 2.39, -12.01], [-0.292, 5.579, -11.978], [-4.023, 3.438, -10.865], [-4.277, 6.091, -9.798], [-6.832, 2.256, -9.773], [-2.271, 1.765, -9.22], [-8.924, 0.128, -9.151], [-4.68, 5.048, -6.989], [0.023, 4.811, -6.835], [-2.429, 3.379, -6.86], [-6.862, 3.247, -7.034], [-2.32, 1.64, -4.639], [-6.959, 1.64, -4.639], [0.0, 0.0, -4.639], [-4.639, 0.0, -4.639], [0.0, 4.92, -2.32], [-4.639, 4.92, -2.32], [-6.959, 3.28, -2.32], [-2.32, 3.28, -2.32], [-6.959, 1.64, 0.0], [-2.32, 1.64, 0.0], [-4.639, 0.0, 0.0], [0.0, 0.0, 0.0], [-4.639, 4.92, 2.32], [0.0, 4.92, 2.32], [-2.32, 3.28, 2.32], [-6.959, 3.28, 2.32], [-2.32, 1.64, 4.639], [-6.959, 1.64, 4.639], [0.0, 0.0, 4.639], [-4.639, 0.0, 4.639], [-0.06, 4.865, 6.909], [-4.663, 4.992, 6.972], [-6.927, 3.322, 6.948], [-2.463, 3.222, 6.988], [-9.098, 0.066, 9.024], [-2.302, 1.636, 9.427], [-7.014, 1.963, 9.417], [-3.648, 5.339, 9.707], [-4.687, 2.723, 11.29], [-0.025, 2.581, 11.47], [-8.967, 5.669, 11.708], [-2.488, 6.06, 12.55], [-5.432, 6.154, 12.892], [-2.531, 2.876, 13.567], [-7.996, 6.006, 14.656], [-4.596, 4.458, 15.336], [-4.561, 1.163, 15.344], [-7.28, 2.784, 14.859], [-1.805, 5.992, 15.745], [-6.295, 6.158, 17.481], [-0.148, 5.316, 17.787], [-3.679, 2.712, 17.981], [-6.903, 3.109, 18.127], [-3.24, 5.968, 18.577], [-0.898, 2.479, 16.257], [-8.146, 6.667, 20.262], [-4.337, 1.948, 20.969], [-1.03, 3.367, 20.145], [-7.161, 3.698, 22.65], [-3.675, 5.261, 22.581], [-0.81, 1.535, 23.508]]}}], "notes_on_the_results": {"notes": ["in cell 1 the two interfaces together are rich in the semiconductor's anions, as the search could choose among a face's endings and add atoms; a real contact with fewer to draw on could have another barrier", "in cell 1 none of the contact's atoms is clear of the semiconductor's, so the Fermi level is the reacted layer's, which needn't be a metal", "the chemical potentials given are in the middle of the range that the two crystals allow; the search could add or remove atoms at those, as if from a reservoir, and the interface energy includes what that gained; had the two crystals been their only source, with pure elements left over, the same cells would give about −3.6 J/m², or less if those elements reacted in turn", "in its cell the two crystals have mixed, so the interface isn't abrupt: the barrier there is that of the mixed layer found, and not of the contact's own crystal and face, and the interface energy includes the heat of that reaction, as far as this thin cell and short search let it go", "in cell 1 the thin contact has sheared, changed its structure or lost its order, as most atoms in its middle have left its crystal's sites, and the interface energy includes what that gained", "the calculated gap is 0.2 to 0.4 eV narrower than the measured one"]}, "run_times": ["structure search with the learned potential PET-MAD, 3 runs (74 to 108 atoms): 421 to 648 s each on 16 vCPUs (AMD EPYC).", "r²SCAN relaxation in our DFT code (74 atoms): 87 s on 16 vCPUs (Intel Xeon).", "r²SCAN single point in our DFT code (74 atoms): 306 s on 16 vCPUs (AMD EPYC)."]}